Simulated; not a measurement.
{"formula": "Sr2GeS4", "space_group": "Ama2", "property": "large polarons", "method": {"name": "r²SCAN+rVV10, by Fröhlich's model and Feynman's solution of it, from the band masses, the Born charges and the vibrations at Γ, with the response to a field in r²SCAN", "program": "dft", "known_error": "In our tests on six simple semiconductors and halides, the electrons' coupling lay within 20% of the value that follows from measurements in five (listed by Devreese, arXiv:cond-mat/0004497) and was half of it in CuCl (whose measured phonon we took from memory), and holes, edges of d or f bands and compounds of Pb, Bi or Po weren't tested."}, "notes": ["Masses are in electron masses, at the polar phonons' energy from each band edge, and α is the Fröhlich coupling. The model leaves out short-range forces, which can trap a carrier whatever its α.", "Here k is in the reciprocal vectors of the cell that is given.", "The remaining notes are on the crystal's structure and ground state.", "The gap in r²SCAN+rVV10 is typically 20 to 30% too narrow, by our tests."], "structure": {"cell": {"a": 9.811, "b": 10.161, "c": 7.133}, "sites": [["Sr", "4a", 0, 0, 0], ["Sr", "4b", 0.25, 0.188, 0.4507], ["Ge", "4b", 0.25, 0.2759, 0.9655], ["S", "4b", 0.25, 0.0816, 0.8195], ["S", "4b", 0.25, 0.4284, 0.7412], ["S", "8c", 0.0642, 0.2823, 0.1432]], "relaxed_in": "r²SCAN+rVV10", "starting_structure": "a calculated one from the Open Quantum Materials Database"}, "values": {"electron_frohlich_coupling": 2.05, "electron_polaron_binding_meV": 58, "electron_polaron_mass_m_e": 0.83, "hole_frohlich_coupling": 3.53, "hole_polaron_binding_meV": 102, "hole_polaron_mass_m_e": 3.9, "mean_longitudinal_polar_phonon_meV": 27}, "ground_state": {"method": "r²SCAN+rVV10", "program": "dft", "energy_above_hull_meV_per_atom": 0, "magnetic_order": "none"}, "notes_on_the_results": {"notes": ["ε∞ is 4.67 and ε₀ is 10.3, and 1/ε∞ − 1/ε₀, as a mean over directions, is 0.117. The longitudinal polar modes that screen most lie between 12 and 51 meV. One mean stands for them only roughly.", "Electrons, at the zone-boundary point k = (0, 1, 0): the conductivity mass is 0.56, and α uses ⟨√m⟩² = 0.57. Summed over the polar modes, α is 2.05, and with a mean phonon of 27 meV the length √(ħ/2mω) is 15.7 Å. The polaron is bound by 57.8 meV, and its mass is 0.83.", "Holes, at the zone-boundary point k = (0, 1, 0): the conductivity mass is 1.6, and α uses ⟨√m⟩² = 1.7. Summed over the polar modes, α is 3.53, and with a mean phonon of 28 meV the length √(ħ/2mω) is 9.0 Å. The polaron is bound by 102 meV, and its mass is 3.9. Another valley at Γ, 0.07 eV further from the gap, is left out."]}, "run_times": {"this_property": ["r²SCAN+rVV10 finite-difference Γ-point phonons with their ground state (14 atoms, 32 k-points): 82 s on 16 vCPUs (Intel Xeon).", "r²SCAN DFPT permittivity and Born charges with their ground state (14 atoms, 32 k-points, further k-points of its own for the field's response): 24 s on 16 vCPUs (Intel Xeon).", "r²SCAN+rVV10 single point with band energies (14 atoms, 32 k-points, bands at 56 k-points): 12 s on 16 vCPUs (Intel Xeon).", "r²SCAN+rVV10 single point with band energies, 3 runs (14 atoms, 32 k-points, bands at 19 k-points): 22 to 25 s each on 4 vCPUs (Intel Xeon), summing to 71 s.", "Together these used 36 vCPU-minutes."]}}